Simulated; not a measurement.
{"formula": "YPd2P2", "space_group": "I4/mmm", "property": "relaxed structure and formation energy", "method": {"name": "r²SCAN", "program": "dft", "known_error": "On compounds other than oxides and halides in our tests, it missed measured formation enthalpies by 0.06 eV per atom and volumes by 1.6% on average. Its competing phases and elements may have used any of our builds. Put on one zero, their energies agreed within 0.13 meV per atom in nine of ten, but about one magnetic run in fifty ended in another state."}, "notes": ["A learned potential took the relaxation's first steps, and DFT finished it. No distortion of lower symmetry was looked for, except any that an order of spins or orbitals brings, so the crystal may be unstable against one.", "The hull is built from a list of measured and predicted phases of these elements, in the same method. Most of those were relaxed by a learned potential and then loosely by DFT, which in a few left the potential's cell as it was.", "In our tests the cohesive energies of 22 transition metals missed by 0.4 eV per atom on average, and a compound carries its elements' errors in proportion.", "The states at the Fermi level are averaged over about 0.1 eV.", "The formation energy is relative to hcp Y (ferromagnetic in r²SCAN, unlike the real metal; the moments lower that metal by about 40 meV per Y atom), fcc Pd (ferromagnetic in r²SCAN, unlike the real metal; the moments lower that metal by about 10 meV per Pd atom) and black P (measured enthalpies usually start from red P or else from white P, which lies higher).", "Our list of phases has no other structure of this formula, so none was compared.", "The relaxed crystal is itself among the listed phases, one from the Materials Project."], "structure": {"cell": {"a": 4.082, "c": 9.871}, "sites": [["Y", "2a", 0, 0, 0], ["Pd", "4d", 0, 0.5, 0.25], ["P", "4e", 0, 0, 0.3891]], "relaxed_in": "r²SCAN", "before_relaxation": {"source": "a calculated one from the Materials Project", "space_group": "I4/mmm", "cell": {"a": 4.085, "c": 9.857}, "sites": [["Y", "2a", 0, 0, 0], ["Pd", "4d", 0, 0.5, 0.25], ["P", "4e", 0, 0, 0.3894]]}}, "values": {"formation_energy_eV_per_atom": -1.017, "energy_above_hull_meV_per_atom": 46, "cohesive_energy_eV_per_atom": 4.84, "band_gap_eV": 0.0, "states_at_fermi_level_per_eV_per_atom": 0.24, "unenhanced_sommerfeld_coefficient_mJ_per_K2_per_mol_of_atoms": 0.56, "density_g_per_cm3": 7.34, "volume_Å3_per_atom": 16.45, "magnetic_order": "none", "dimensions_of_bonding": 3, "is_polar": false, "nearest_neighbours_Å": {"P–P": 2.19, "Pd–P": 2.46, "Y–P": 3.09}, "neighbours": {"Y": "8 P at 3.09 Å and 8 Pd at 3.20 Å [2 more P at 3.84 Å]", "Pd": "4 P at 2.46 Å, 4 Pd at 2.89 Å and 4 Y at 3.20 Å [PdP₄ tetrahedron]", "P": "1 P at 2.19 Å, 4 Pd at 2.46 Å and 4 Y at 3.09 Å"}, "lowest_mixture_of_other_formulas": [{"formula": "YPd4P2", "space_group": "Pnma", "share_of_atoms": 0.6, "formation_energy_eV_per_atom": -0.917, "structure_is_by_analogy": true}, {"formula": "YP", "space_group": "Fm-3m", "share_of_atoms": 0.229, "formation_energy_eV_per_atom": -1.872, "structure_is_from": "the Materials Project"}, {"formula": "PdP2", "space_group": "C2/c", "share_of_atoms": 0.171, "formation_energy_eV_per_atom": -0.497, "structure_is_from": "the Materials Project"}], "energy_above_that_mixture_meV_per_atom": 46}, "notes_on_the_results": {"notes": ["Through its 8 P, Y shares faces with 4 Y, edges with 4 Y and 8 Pd, and corners with 16 Pd. Through its 4 P, Pd shares edges with 4 Y and 4 Pd, and corners with 8 Y and 4 Pd (Pd–P–Pd 112°).", "No lower state came from starting with parallel spins."]}, "run_times": {"relaxation_and_ground_state": ["r²SCAN single point, 5 runs (5 atoms): from 6 s (400 k-points, light settings) to 9 s (400 k-points, spin-polarised, light settings) on 4 vCPUs (AMD EPYC), summing to 40 s.", "r²SCAN relaxation (5 atoms, 512 k-points, 6 steps): 12 s on 4 vCPUs (AMD EPYC).", "r²SCAN single point with band energies (5 atoms, 512 k-points, bands at 284 k-points): 12 s on 4 vCPUs (AMD EPYC).", "Together these used 4.3 vCPU-minutes."]}}